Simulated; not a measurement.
{"material": "Pd(001) on IrO₂(101) (rutile structure)", "family": "metal films on metallic oxides", "design": {"metal": "Pd(001)", "substrate": "IrO2(101)"}, "interface": "Pd(001) on IrO₂(101) (rutile structure)", "metal_structure": "fcc", "model": "A clean film on a clean face, at 0 K. It is strained to a common cell with at least six of its atoms to a layer, and never to a smaller one or a multiple of that, even where the two lattices match, so it usually meets the face at many different sites. The work of adhesion is the work to part them, or twice the metal's surface energy if that is less. The contact angle follows from it by the Young–Dupré equation.", "method": "r²SCAN+rVV10 with PAW at 450 eV, in the DFT code. The learned potential PET-MAD searched for the face's reconstruction and the film's placing, and DFT relaxed the lowest that it found, with the ceramic's lower half held and the film's outer layers rigid. There is no dipole correction. Each material's crystal and surface energy, and an insulator's band edges, were calculated once beforehand, and aren't among this design's timed runs.", "check_against_measurements": {"summary": "No measurement of wetting was found for these crystals, so the values are unchecked. On insulating oxides and halides, the same method's changes were 0.73 J/m² off, against 0.84 for predicting none.", "properties": {}}, "known_limit": "There is no Hubbard U, and no spin unless the metal is a magnet, so the oxide's metal ions at the cut face may be poorly described.", "work_of_adhesion_J_per_m2": 2.52, "work_to_part_J_per_m2": 2.52, "work_to_part_before_sides_relax_J_per_m2": 2.97, "work_to_part_by_PET_MAD_J_per_m2": 2.04, "given_back_as_sides_relax_J_per_m2": {"film": 0.12, "ceramic": 0.34}, "contact_angle_degrees": 78, "metal_surface_energy_J_per_m2": 2.1, "ceramic_surface_energy_mean_of_both_faces_J_per_m2": 2.29, "first_layer_above_highest_ceramic_atom_angstrom": 1.69, "first_layer_to_nearest_ceramic_atom": {"Pd–O": {"least_angstrom": 1.99, "mean_angstrom": 2.24, "film_atoms": 10, "film_atoms_near_the_least": 8, "near_means_within_angstrom": 0.35}, "Pd–Ir": {"least_angstrom": 2.6, "mean_angstrom": 2.83, "film_atoms": 10, "film_atoms_near_the_least": 6, "near_means_within_angstrom": 0.35}}, "in_the_top_angstrom_of_a_cell_of_the_bare_face": "2 O and 2 Ir", "area_angstrom2": 73.5, "film_principal_strains": [-0.005, -0.0247], "angle_as_laid_between_film_shortest_in_plane_bond_and_face_shortest_repeat_degrees": 0.0, "k_mesh": [5, 2, 1], "crystals": ["IrO₂ is indexed in P42/mnm, with a = 4.473 Å, c = 3.159 Å, as DFT relaxed it. It started from the Crystallography Open Database's entry 2101854, which PET-MAD relaxed first."], "structure_relaxed_by_PET_MAD": {"cell_angstrom": [[-5.476, 0.0, 0.0], [0.0, -13.419, 0.0], [0.0, 0.0, 28.03]], "elements": ["O", "O", "O", "O", "O", "O", "Ir", "Ir", "Ir", "Ir", "Ir", "Ir", "O", "O", "O", "O", "O", "O", "O", "O", "O", "O", "O", "O", "Ir", "Ir", "Ir", "Ir", "Ir", "Ir", "O", "O", "O", "O", "O", "O", "O", "O", "O", "O", "O", "O", "Ir", "Ir", "Ir", "Ir", "Ir", "Ir", "O", "O", "O", "O", "O", "O", "O", "O", "O", "O", "O", "O", "Ir", "Ir", "Ir", "Ir", "Ir", "Ir", "O", "O", "O", "O", "O", "O", "Pd", "Pd", "Pd", "Pd", "Pd", "Pd", "Pd", "Pd", "Pd", "Pd", "Pd", "Pd", "Pd", "Pd", "Pd", "Pd", "Pd", "Pd", "Pd", "Pd", "Pd", "Pd", "Pd", "Pd", "Pd", "Pd", "Pd", "Pd", "Pd", "Pd", "Pd", "Pd", "Pd", "Pd", "Pd", "Pd", "Pd", "Pd", "Pd", "Pd"], "positions_angstrom": [[-4.79, -5.831, 5.5], [-4.79, -1.358, 5.5], [-4.79, -10.304, 5.5], [-2.052, -5.352, 5.5], [-2.052, -0.879, 5.5], [-2.052, -9.825, 5.5], [-3.577, -9.051, 6.265], [-3.577, -4.578, 6.265], [-3.577, -0.105, 6.265], [-0.839, -6.605, 6.265], [-0.839, -2.132, 6.265], [-0.839, -11.079, 6.265], [-2.476, -7.586, 7.021], [-2.476, -3.113, 7.021], [-2.476, -12.059, 7.021], [-5.214, -8.07, 7.021], [-5.214, -3.597, 7.021], [-5.214, -12.544, 7.021], [-1.123, -5.862, 8.056], [-1.123, -1.388, 8.056], [-1.123, -10.335, 8.056], [-3.861, -5.322, 8.056], [-3.861, -0.848, 8.056], [-3.861, -9.795, 8.056], [-5.468, -8.925, 8.81], [-5.468, -4.452, 8.81], [-5.468, -13.399, 8.81], [-2.73, -6.731, 8.81], [-2.73, -2.258, 8.81], [-2.73, -11.204, 8.81], [-4.339, -7.565, 9.618], [-4.339, -3.092, 9.618], [-4.339, -12.038, 9.618], [-1.601, -8.091, 9.618], [-1.601, -3.618, 9.618], [-1.601, -12.564, 9.618], [-2.926, -5.875, 10.623], [-2.924, -1.397, 10.618], [-2.919, -10.351, 10.62], [-0.186, -5.313, 10.62], [-0.188, -0.835, 10.623], [-0.181, -9.779, 10.62], [-1.804, -8.952, 11.413], [-1.808, -4.479, 11.416], [-1.815, -0.0, 11.416], [-4.552, -6.708, 11.416], [-4.545, -2.23, 11.414], [-4.542, -11.177, 11.412], [-0.728, -7.514, 12.149], [-0.708, -3.058, 12.157], [-0.727, -11.978, 12.149], [-3.463, -8.15, 12.149], [-3.444, -3.648, 12.159], [-3.465, -12.613, 12.151], [-4.736, -5.892, 13.244], [-4.726, -1.399, 13.25], [-4.722, -10.373, 13.242], [-1.989, -5.312, 13.252], [-1.998, -0.821, 13.244], [-1.985, -9.756, 13.243], [-3.64, -8.916, 14.014], [-3.61, -4.482, 14.034], [-3.628, -13.407, 14.05], [-0.89, -6.725, 14.047], [-0.871, -2.229, 14.031], [-0.901, -11.214, 14.01], [-2.536, -7.504, 14.827], [-2.504, -3.045, 14.721], [-2.536, -11.963, 14.694], [-5.28, -8.172, 14.694], [-5.245, -3.666, 14.719], [-5.276, -12.626, 14.824], [-5.502, -11.348, 16.536], [-5.51, -8.708, 16.599], [-5.888, -5.994, 16.458], [-5.45, -3.342, 16.676], [-5.91, -14.198, 16.241], [-8.249, -11.435, 16.599], [-8.24, -8.796, 16.534], [-8.657, -5.948, 16.24], [-8.187, -3.388, 16.675], [-8.618, -14.15, 16.458], [-6.935, -12.774, 18.549], [-6.815, -10.075, 18.568], [-6.964, -7.372, 18.561], [-6.891, -4.703, 18.622], [-6.877, -1.977, 18.55], [-4.222, -12.768, 18.56], [-4.076, -10.065, 18.567], [-4.201, -7.367, 18.549], [-4.132, -4.744, 18.551], [-4.158, -2.017, 18.619], [-5.521, -11.412, 20.584], [-5.521, -8.728, 20.584], [-5.521, -6.044, 20.584], [-5.521, -3.36, 20.584], [-5.521, -14.096, 20.584], [-8.259, -11.412, 20.584], [-8.259, -8.728, 20.584], [-8.259, -6.044, 20.584], [-8.259, -3.36, 20.584], [-8.259, -14.096, 20.584], [-6.89, -12.754, 22.53], [-6.89, -10.07, 22.53], [-6.89, -7.386, 22.53], [-6.89, -4.702, 22.53], [-6.89, -2.019, 22.53], [-4.152, -12.754, 22.53], [-4.152, -10.07, 22.53], [-4.152, -7.386, 22.53], [-4.152, -4.702, 22.53], [-4.152, -2.019, 22.53]]}, "structure_relaxed_by_DFT": {"cell_angstrom": [[-5.476, 0.0, 0.0], [0.0, -13.419, 0.0], [0.0, 0.0, 28.03]], "elements": ["O", "O", "O", "O", "O", "O", "Ir", "Ir", "Ir", "Ir", "Ir", "Ir", "O", "O", "O", "O", "O", "O", "O", "O", "O", "O", "O", "O", "Ir", "Ir", "Ir", "Ir", "Ir", "Ir", "O", "O", "O", "O", "O", "O", "O", "O", "O", "O", "O", "O", "Ir", "Ir", "Ir", "Ir", "Ir", "Ir", "O", "O", "O", "O", "O", "O", "O", "O", "O", "O", "O", "O", "Ir", "Ir", "Ir", "Ir", "Ir", "Ir", "O", "O", "O", "O", "O", "O", "Pd", "Pd", "Pd", "Pd", "Pd", "Pd", "Pd", "Pd", "Pd", "Pd", "Pd", "Pd", "Pd", "Pd", "Pd", "Pd", "Pd", "Pd", "Pd", "Pd", "Pd", "Pd", "Pd", "Pd", "Pd", "Pd", "Pd", "Pd", "Pd", "Pd", "Pd", "Pd", "Pd", "Pd", "Pd", "Pd", "Pd", "Pd", "Pd", "Pd"], "positions_angstrom": [[-4.79, -5.831, 5.5], [-4.79, -1.358, 5.5], [-4.79, -10.304, 5.5], [-2.052, -5.352, 5.5], [-2.052, -0.879, 5.5], [-2.052, -9.825, 5.5], [-3.577, -9.051, 6.265], [-3.577, -4.578, 6.265], [-3.577, -0.105, 6.265], [-0.839, -6.605, 6.265], [-0.839, -2.132, 6.265], [-0.839, -11.079, 6.265], [-2.476, -7.586, 7.021], [-2.476, -3.113, 7.021], [-2.476, -12.059, 7.021], [-5.214, -8.07, 7.021], [-5.214, -3.597, 7.021], [-5.214, -12.544, 7.021], [-1.123, -5.862, 8.056], [-1.123, -1.388, 8.056], [-1.123, -10.335, 8.056], [-3.861, -5.322, 8.056], [-3.861, -0.848, 8.056], [-3.861, -9.795, 8.056], [-5.468, -8.925, 8.81], [-5.468, -4.452, 8.81], [-5.468, -13.399, 8.81], [-2.73, -6.731, 8.81], [-2.73, -2.258, 8.81], [-2.73, -11.204, 8.81], [-4.339, -7.565, 9.618], [-4.339, -3.092, 9.618], [-4.339, -12.038, 9.618], [-1.601, -8.091, 9.618], [-1.601, -3.618, 9.618], [-1.601, -12.564, 9.618], [-2.926, -5.881, 10.614], [-2.925, -1.406, 10.612], [-2.921, -10.356, 10.616], [-0.187, -5.306, 10.612], [-0.187, -0.831, 10.614], [-0.183, -9.775, 10.615], [-1.808, -8.95, 11.403], [-1.812, -4.481, 11.404], [-1.819, -0.005, 11.401], [-4.557, -6.708, 11.401], [-4.55, -2.232, 11.404], [-4.546, -11.183, 11.403], [-0.733, -7.512, 12.138], [-0.724, -3.048, 12.146], [-0.728, -11.988, 12.138], [-3.466, -8.145, 12.139], [-3.462, -3.666, 12.146], [-3.471, -12.621, 12.138], [-4.738, -5.908, 13.213], [-4.734, -1.407, 13.215], [-4.731, -10.385, 13.213], [-1.996, -5.309, 13.214], [-2.0, -0.808, 13.212], [-1.993, -9.75, 13.212], [-3.652, -8.924, 13.972], [-3.619, -4.49, 13.995], [-3.634, -13.412, 14.016], [-0.895, -6.724, 14.016], [-0.881, -2.226, 13.996], [-0.914, -11.21, 13.972], [-2.539, -7.518, 14.774], [-2.51, -3.047, 14.664], [-2.562, -11.948, 14.634], [-5.3, -8.187, 14.635], [-5.249, -3.67, 14.665], [-5.279, -12.617, 14.774], [-5.457, -11.371, 16.502], [-5.457, -8.73, 16.54], [-5.774, -6.024, 16.448], [-5.484, -3.37, 16.614], [-5.825, -14.184, 16.222], [-8.2, -11.409, 16.539], [-8.19, -8.767, 16.502], [-8.564, -5.953, 16.223], [-8.222, -3.347, 16.614], [-8.511, -14.115, 16.446], [-6.909, -12.775, 18.491], [-6.821, -10.076, 18.508], [-6.932, -7.378, 18.499], [-6.917, -4.712, 18.544], [-6.889, -1.982, 18.499], [-4.197, -12.762, 18.498], [-4.083, -10.063, 18.508], [-4.168, -7.365, 18.492], [-4.153, -4.738, 18.498], [-4.176, -2.008, 18.544], [-5.515, -11.411, 20.502], [-5.515, -8.727, 20.502], [-5.515, -6.044, 20.502], [-5.515, -3.36, 20.502], [-5.515, -14.095, 20.502], [-8.253, -11.411, 20.502], [-8.253, -8.727, 20.502], [-8.253, -6.044, 20.502], [-8.253, -3.36, 20.502], [-8.253, -14.095, 20.502], [-6.884, -12.753, 22.448], [-6.884, -10.069, 22.448], [-6.884, -7.386, 22.448], [-6.884, -4.702, 22.448], [-6.884, -2.018, 22.448], [-4.146, -12.753, 22.448], [-4.146, -10.069, 22.448], [-4.146, -7.386, 22.448], [-4.146, -4.702, 22.448], [-4.146, -2.018, 22.448]]}, "run_times": ["search of a film's placings with PET-MAD (112 atoms): 162 s on 16 vCPUs (AMD EPYC).", "r²SCAN+rVV10 relaxation of a slab, 5 runs (40 to 112 atoms): 53 to 348 s each on 16 vCPUs (AMD EPYC, Intel Xeon)."]}